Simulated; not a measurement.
{"formula": "CrTa2O5N", "space_group": "Pmn2_1", "property": "band gap", "method": {"name": "HSE06, without phonons or spin–orbit coupling, but for the values that name the coupling", "program": "dft", "known_error": "In our tests on 44 magnetic insulators of 3d metals, HSE06 missed the measured gap, mostly an edge of absorption, by 0.7 eV on average, and was usually too wide."}, "notes": ["Whether the gap is direct is judged in the zone of the magnetic cell, which is twice as large as the crystal's primitive cell and folds its bands.", "Excitations within a partly filled d shell can absorb light far below this gap.", "That is with the moments along c, and is only an estimate, since a magnet's band edges may be other states in the two methods.", "The remaining notes are on the crystal's structure and ground state.", "r²SCAN+U can choose the wrong magnetic order, or give one to a crystal that really has none."], "structure": {"cell": {"a": 9.17, "b": 4.692, "c": 4.696}, "sites": [["Cr", "2a", 0, 0.2483, 0], ["Ta", "4b", 0.1621, 0.7438, 0.4799], ["O", "2a", 0, 0.943, 0.694], ["O", "4b", 0.1678, 0.0529, 0.1956], ["O", "4b", 0.1686, 0.4458, 0.8037], ["N", "2a", 0, 0.5497, 0.3017]], "relaxed_in": "r²SCAN+U (U = 1 eV on Cr)", "starting_structure": "a calculated one from the Alexandria database"}, "values": {"band_gap_eV": 3.2, "gap_type": "indirect", "least_direct_gap_eV": 3.31, "band_gap_with_spin_orbit_eV": 3.2, "sizes_of_the_largest_moments_within_atomic_spheres_μB": {"Cr": 2.48}}, "ground_state": {"method": "r²SCAN+U", "program": "dft", "energy_above_hull_meV_per_atom": 41, "band_gap_eV": 2.1, "band_gap_with_spin_orbit_eV": 2.1, "magnetic_order": "antiferromagnetic"}, "notes_on_the_results": {"notes": ["Spin–orbit coupling doesn't change the gap in r²SCAN+U on this structure, and so is taken not to change HSE06's."]}, "run_times": {"this_property": ["HSE06 single point with band energies (36 atoms, 45 k-points, bands at 9 k-points, spin-polarised): 1.9 min on 32 vCPUs (AMD EPYC)."]}}